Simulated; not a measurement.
{"formula": "La3BeAlS7", "space_group": "P6_3", "property": "point defect", "of": {"defect": "Li on Be's site"}, "method": {"name": "r²SCAN supercell at one k-point, searched from several starting structures in PBEsol, corrected for its size, and set against HSE06's band edges", "program": "VASP 6.6.1, with our DFT code for the band edges and the permittivity, and pydefect 0.10.1 for the correction", "known_error": "Twenty-four acceptors' levels were 0.26 eV from measured ones on average, and mostly too deep, and localised holes were up to 0.8 eV too deep; formation energies were 0.5 eV off for Schottky and Frenkel pairs, nearly all in halides, and a like calculation of neutral oxygen vacancies was 0.8 eV off."}, "notes": ["Charges from +1 to −1 were calculated, in a supercell of 48 atoms whose images lie 10.2 Å apart. There, at one mean-value k-point, away from Γ, VASP relaxed ten defect structures with PBEsol, and then, with r²SCAN, the best at each charge that the defect held. A relaxation stops, often at its first step in the second functional, once it is predicted to gain under 4 meV more in the first or 8 meV in the second, and that gain is counted. One that runs out of steps may have up to 50 meV left. The size correction (after Kumagai and Oba) uses a static permittivity of 16.6 to 19.7 by axis.", "The remaining notes are on the crystal's structure and ground state.", "The gap in r²SCAN is typically 20 to 30% too narrow, by our tests."], "caution": "Some of these results are doubtful; see the notes after them.", "structure": {"cell": {"a": 10.198, "c": 5.989}, "sites": [["La", "6c", 0.1411, 0.3916, 0], ["Be", "2b", "1/3", "2/3", 0.4126], ["Al", "2a", 0, 0, 0.2956], ["S", "2b", "1/3", "2/3", 0.7633], ["S", "6c", 0.0785, 0.2153, 0.5527], ["S", "6c", 0.1125, 0.5925, 0.2845]], "relaxed_in": "r²SCAN", "starting_structure": "a calculated one from the Materials Project"}, "values": {"host_band_gap_eV": 3.01, "stable_charges": [1, 0, -1], "transition_levels": [{"charges": "+1/0", "above_valence_band_eV": 0.51, "below_conduction_band_eV": 2.49}, {"charges": "0/-1", "above_valence_band_eV": 0.56, "below_conduction_band_eV": 2.44, "kind": "hole localised at the defect"}], "formation_energy_with_fermi_level_at_valence_band_top_eV": {"+1": 0.96, "0": 1.48, "-1": 2.04}, "formation_energy_with_fermi_level_in_mid_gap_eV": 0.54, "growth_for_these_energies": {"favours_the_defect": "most", "chemical_potentials_from_elements_at_0_K_eV": {"Li": -2.28, "Be": -2.12}, "in_equilibrium_with": ["the phases into which the crystal would decompose, in its place", "solid BeS from the Materials Project", "solid La₂S₃ from the Materials Project", "solid La₉Al₅S₂₁ from the Materials Project", "solid La₁₀S₁₉ from the Materials Project", "solid LiAlS₂ from the Materials Project"]}, "unpaired_electrons": {"+1": 0, "0": 1, "-1": 0}, "capture_of_a_carrier": {"charge_before": 0, "captures": "electron", "zero_phonon_line_eV": 2.44, "relaxation_energy_eV": 0.74, "mean_phonon_energy_meV": 29, "huang_rhys_factor": 25.6, "classical_barrier_to_nonradiative_capture_eV": 0.98, "emission_peak_if_radiative_eV": 1.71, "emission_width_at_300_K_eV": 0.48}}, "ground_state": {"method": "r²SCAN", "program": "our DFT code", "energy_above_hull_meV_per_atom": 66, "magnetic_order": "none"}, "notes_on_the_results": {"notes": ["Aligned by the mean electrostatic potential, HSE06's valence-band top lies 0.34 eV below r²SCAN's, and its conduction-band bottom 0.14 eV above r²SCAN's, whose gap is 2.53 eV with the supercell's settings. Unless it is said below, a deep level stays put while those edges move, so its depth changes by that edge's shift.", "At the level (0/−1) the hole is localised on a pair of S that were 3.53 Å apart. Its energy is taken from the orbital that it empties, in the distorted cell with that orbital filled, since r²SCAN would spread it out, and moves with the valence-band top from r²SCAN to HSE06.", "At a charge of −1, it has 4 S at 2.26 to 2.36 Å, where Be had 4 S at 2.10 to 2.13 Å. At a charge of +1, it has 4 S at 2.30 to 2.74 Å, where Be had 4 S at 2.10 to 2.13 Å (of which 1 S is now 3.22 Å away), and lies 1.3 Å off the site, and one S atom has moved 1.1 Å off its site, and two S have formed a bond of 2.10 Å. At a charge of 0 the defect has the localised hole. It is shared by two S, which close from 3.53 to 3.03 Å and hold 46% and 26% of its orbital.", "These energies put the crystal 65 meV per atom above its competing phases of other formulas, so it is taken as level with them, which narrows the chemical potentials' range or fixes them.", "At a charge of 0 the defect can capture an electron from the conduction-band bottom, which frees 2.44 eV. The atoms then move, by 4.4 amu^½ Å in mass-weighted distance, and give 0.74 eV to phonons, so the emission peaks at 1.71 eV. Of that relaxation, 0.18 eV is the correction for the cell's size, mostly for the ions' polarisation beyond it. The motion and its forces are only those within the cell. By the forces that set off that motion, the phonons' mean energy is 29 meV, and so the Huang–Rhys factor is 26. That makes the band 0.34 eV wide at half its height in the cold, and 0.48 eV at 300 K. The two states' parabolas cross 0.98 eV up, which is the classical barrier to capture without light. Any error in HSE06's gap passes into these energies. Stiff modes rule the phonons' mean energy, so the Huang–Rhys factor is a lower bound. In our tests in GaN, this method's emission peaks were 0.15 to 0.9 eV too low.", "Much of the conduction-band bottom lies on La, whose 4f levels r²SCAN misplaces, so the defect's levels are less sure than usual.", "With the Fermi level less than 0.97 eV below the conduction-band bottom its energy is below zero, so it would form until it had pushed the Fermi level back. No growth is in equilibrium with so unstable a crystal. Its own atoms' chemical potentials are on average 0.07 eV higher than those that are used, and one element's may be many times that, which would shift the formation energies, but not the levels.", "The charge 0 is stable by only 0.03 eV, which is within this method's error, so it may not be stable at all. This Li has no valence electron left to give once the defect's charge is −1, so at +1 the further holes are on the host's atoms. Only the nearest neighbours are listed, so longer bonds may be left out. HSE06 often makes so wide a gap too narrow, by a few tenths of an eV or, in the widest, by over 2 eV, so levels may lie further from one edge or both than is given, and one just inside the true gap may be missed. The edges' error also passes into the formation energies of charged states, and of those with a shallow or localised carrier.", "The remaining notes are on the crystal's structure and ground state.", "The crystal lies 66 meV per atom above another structure of this formula, one from the Materials Project in space group P6_3 too but with its atoms arranged differently."]}, "run_times": {"this_property": ["Our DFT code, r²SCAN single point (24 atoms, 36 k-points): 31 s on 4 vCPUs (Intel Xeon).", "Our DFT code, HSE06 single point with band energies (24 atoms, 36 k-points, bands at 2 k-points): 1.7 min on 32 vCPUs (AMD EPYC).", "Our DFT code, r²SCAN single point with band energies (24 atoms, 45 k-points, bands at 4 k-points): 39 s on 4 vCPUs (Intel Xeon).", "Our DFT code, r²SCAN DFPT Γ-point phonons, permittivity and Born charges with their ground state (24 atoms, 45 k-points, further k-points of its own for the field's response): 2.8 min on 16 vCPUs (Intel Xeon).", "pydefect, finite-size charge corrections, 12 runs: 1 to 3 s each on 4 vCPUs (AMD EPYC), summing to 24 s.", "Its runs, timed or not, include those on the perfect crystal, and any on an element, but not those behind its hull of competing phases."]}}